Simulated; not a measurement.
{"formula": "Zr6BP2", "space_group": "P-62m", "property": "plasma frequency and Fermi velocity", "method": {"name": "r²SCAN", "program": "The DFT code and BoltzTraP2 26.3.1", "known_error": "In our tests on 28 metals, its plasma frequencies missed the measured ones by 13% in the median and were mostly too high, most of all in the magnets Fe and FeSn, at 1.7 and 2.6 times the measured."}, "notes": ["BoltzTraP2 interpolated the bands from 120 irreducible k-points. The sums over the Fermi surface are at 300 K, without spin–orbit coupling. The plasma frequency is Drude's, unscreened. All electrons are taken to have one mean free path λ, which isn't calculated. Correlations that make electrons heavier are left out."], "values": {"plasma_frequency_eV": 2.39, "rms_fermi_velocity_1e5_m_per_s": 4.41, "resistivity_times_mean_free_path_1e-16_ohm_m2": 39.2, "lowest_plasma_frequency_eV": 1.42, "highest_plasma_frequency_eV": 3.62, "resistivity_times_mean_free_path_along_best_axis_1e-16_ohm_m2": 17.6, "resistivity_times_mean_free_path_along_worst_axis_1e-16_ohm_m2": 102}, "structure": {"cell": {"a": 7.17, "c": 3.638}, "sites": [["Zr", "3f", 0.4096, 0, 0], ["Zr", "3g", 0.7572, 0, 0.5], ["B", "1a", 0, 0, 0], ["P", "2d", "1/3", "2/3", 0.5]], "relaxed_in": "r²SCAN", "starting_structure": "a calculated one from the Open Quantum Materials Database"}, "ground_state": {"method": "r²SCAN", "program": "dft", "energy_above_hull_meV_per_atom": 41, "magnetic_order": "none"}, "notes_on_the_results": {"notes": ["The plasma frequency is 1.42 eV in the ab plane and 3.62 along c, with a root mean square of 2.39. On their own k-mesh, these sums have 0.20 states per eV and atom at the Fermi level.", "The resistivity times λ is 102 × 10⁻¹⁶ Ω m² in the ab plane and 17.6 along c, with a harmonic mean of 39.2."]}, "run_times": {"this_property": ["r²SCAN single point with band energies, 2 runs (9 atoms, 396 k-points): 20 s (bands at 56 k-points) and 23 s (bands at 120 k-points) on 4 vCPUs (AMD EPYC).", "r²SCAN single point with band energies (9 atoms, 396 k-points, bands at 320 k-points): 11 s on 16 vCPUs (AMD EPYC).", "BoltzTraP2, band interpolation and Boltzmann transport, 2 runs (9 atoms, 5 bands): 4 s (56 irreducible k-points) and 4 s (120 irreducible k-points) on 4 vCPUs (Intel Xeon).", "Together these used 6.3 vCPU-minutes."]}}